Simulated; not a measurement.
{"formula": "Eu2SiN3", "space_group": "Cmce", "property": "band gap", "method": {"name": "HSE06, without phonons or spin–orbit coupling", "program": "our DFT code", "known_error": "In our tests on three rock-salt chalcogenides of divalent europium, HSE06's gap was 1 to 1.5 eV narrower than the measured one, and we have no test on its other compounds."}, "notes": ["The least direct gap is taken within one spin.", "With divalent europium this gap depends on the code: VASP's is usually about 0.3 eV narrower than our DFT code's.", "HSE06's band edges were sought on its k-mesh, at points where the ground state's bands lie at or near their edges, and where its own levels pointed to a narrower gap. So a place that symmetry doesn't fix is usually taken from those bands, and is only rough.", "HSE06 with spin–orbit coupling isn't set up here for magnets.", "Coordinates of k are in the reciprocal axes of the conventional cell.", "The remaining notes are on the crystal's structure and ground state.", "r²SCAN can make the volume of a compound of divalent Eu 5% too small.", "r²SCAN can choose the wrong magnetic order in a metal."], "caution": "The crystal's structure or ground state is in some doubt; see the notes after the results.", "structure": {"cell": {"a": 5.419, "b": 10.607, "c": 11.642}, "sites": [["Eu", "8f", 0, 0.0516, 0.1439], ["Eu", "8f", 0, 0.1408, 0.5757], ["Si", "8f", 0, 0.2429, 0.3353], ["N", "8e", 0.25, 0.2801, 0.25], ["N", "8f", 0, 0.0808, 0.3665], ["N", "8f", 0, 0.1587, 0.9551]], "relaxed_in": "r²SCAN", "starting_structure": "a measured one from the Crystallography Open Database"}, "values": {"band_gap_eV": 0.09, "gap_type": "indirect", "valence_top_at": "zone-boundary point k = (0, 1, 0)", "conduction_bottom_at": "near k = (0.4, 0, 0)", "least_direct_gap_eV": 0.18, "least_direct_gap_at": "near k = (0.2, 1, 0)", "band_gap_with_spin_orbit_eV": null}, "ground_state": {"method": "r²SCAN", "program": "our DFT code", "energy_above_hull_meV_per_atom": 0, "band_gap_eV": 0.0, "magnetic_order": "ferromagnetic"}, "notes_on_the_results": {"notes": ["Both edges belong to the majority spin.", "The remaining notes are on the crystal's structure and ground state.", "Its Eu has a moment of about 6 μB, which marks it as trivalent, or nearly so. The real trivalent ion has no moment in its ground state, since its orbital moment, which is left out here, cancels its spin. r²SCAN also puts its one empty majority-spin 4f level at or just above the Fermi level, which closes any real gap or makes it far too narrow.", "r²SCAN puts europium's filled 4f states too high, which often closes a gap, and then makes its magnetic order unreliable. In that functional the crystal's electrons nearly fill whole bands, so the real one may well be a semiconductor."]}, "run_times": {"this_property": ["Our DFT code, HSE06 single point with band energies, 2 runs (24 atoms, 75 k-points, spin-polarised): 2.0 h (bands at 12 k-points) and 2.1 h (bands at 7 k-points) on 16 vCPUs (AMD EPYC).", "Our DFT code, HSE06 single point with band energies (24 atoms, 75 k-points, bands at 12 k-points, spin-polarised): 92 min on 32 vCPUs (AMD EPYC).", "Our DFT code, PBEsol+U single point, 2 runs (24 atoms, 12 k-points, spin-polarised): 58 s each on 4 vCPUs.", "Our DFT code, PBEsol+U search for the lowest filling of the orbitals (24 atoms, 12 k-points, spin-polarised, light settings): 7.0 min on 4 vCPUs (Intel Xeon 6975P-C).", "Together these used 115 vCPU-hours."]}}